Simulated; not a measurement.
{"material": "amorphous Al₆₈La₃₂ oxide", "family": "optical oxide films and glasses", "design": {"base": "Al", "second": "La", "second_percent": 32, "third": null, "third_percent": 0, "fourth": null, "fourth_percent": 0}, "nominal_atomic_percent": {"Al": 27.2, "La": 12.8, "O": 60.0}, "method": "One cell of this glass, which learned potentials quenched from the melt and DFT then relaxed. One cell's values scatter about the glass's. Springs kept the hot anions from pairing. So fast a quench leaves more disorder than a real glass has, and the composition may really crystallise or unmix. VASP then calculated the cells in r²SCAN+rVV10 at one k-point, without spin. A cell counts as relaxed if no force is over 0.15 eV/Å. A learned potential proposes how the ions follow a strain or a field, and directions in which it slides are pinned. That can leave one cell's modulus a fifth too high. The moduli are Voigt's averages, an upper bound. Neighbours are counted within 1.32 times the cation's usual distance to its three nearest anions, and their means are over the cations. The mean bond length averages each kind of bond's median. The formation energy is from the elements' crystals and molecules, whose runs had their own cutoff and k-meshes, with no correction. The electrons' responses are plain r²SCAN's. The spectrum is of independent electrons on a finer mesh, with the empty bands raised by HSE06's shift. Tauc's line is fitted where α is 30,000 to 200,000 per cm, and no gap is given where it ends well below the cells' lowest transitions. The index is at 633 nm, from ε∞ in a finite field, with that spectrum's dispersion.", "check_against_measurements": {"summary": "Against measurements on dense films and bulk glasses of oxides and oxynitrides, this method's mean error, and its root-mean-square error in a change, were: density 1% low and 5% (45 cases); Young's modulus 18% low and 21% (29 cases); index 1% high and 3% (34 cases); dielectric constant κ 3% low and 37% (76 cases); Tauc gap 13% low and 23% (31 cases, and 1 with no value). Over amorphous materials of all sorts, they were 1% high and 2% for 50 bond lengths, and 1% high and 13% for 53 coordination numbers. No formation energy or thermal conductivity was compared.", "properties": {"density": {"bar": "met", "least_change_taken_as_resolved": "12%"}, "Young's modulus": {"bar": "missed, with an error in a change of 21% (23% among films), against a bar of 11% and 64% for predicting no change", "least_change_taken_as_resolved": "26%"}, "refractive index": {"bar": "missed, with an error in a change of 4.1% among films, against a bar of 3.5% and 19% for predicting no change", "least_change_taken_as_resolved": "7%"}, "dielectric constant κ": {"bar": "missed, with an error in a change of 37% (45% among films), against a bar of 15% and 90% for predicting no change", "least_change_taken_as_resolved": "57%"}, "Tauc gap": {"bar": "missed, with an error in a change of 23%, against a bar of 9% and 39% for predicting no change", "least_change_taken_as_resolved": "26%"}, "mean bond length": {"bar": "missed, with an error in a change of 2.7% among films, against a bar of 2% and 22% for predicting no change", "least_change_taken_as_resolved": "4%"}, "mean coordination number": {"bar": "missed, with an error in a change of 13% (15% among films), against a bar of 10% and 69% for predicting no change", "least_change_taken_as_resolved": "17%"}}}, "atoms_in_the_cell": {"Al": 27, "La": 13, "O": 60}, "density_g_per_cm3": 4.385, "youngs_modulus_gpa": 97.727, "mean_coordination": 5.1, "mean_bond_length_angstrom": 2.104, "formation_energy_ev_per_atom": -3.381, "bulk_modulus_gpa": 88.311, "shear_modulus_gpa": 37.143, "failures": [], "structure_from_the_learned_potential": {"cubic_cell_side_angstrom": 10.972, "positions_angstrom": {"Al": [[6.998, 6.846, 6.44], [2.465, 5.125, 3.504], [2.156, 1.744, 7.758], [10.274, 9.695, 4.804], [10.325, 5.854, 2.394], [4.469, 6.182, 1.507], [9.87, 6.779, 5.115], [10.256, 1.084, 3.641], [5.943, 2.021, 4.567], [10.565, 7.874, 10.226], [2.159, 1.166, 10.812], [3.764, 10.174, 1.028], [8.793, 5.143, 10.465], [3.087, 10.552, 6.917], [4.508, 7.932, 7.65], [3.091, 7.567, 10.911], [5.374, 5.627, 9.256], [6.92, 4.187, 6.403], [8.965, 8.695, 7.379], [5.243, 1.907, 1.421], [7.326, 2.141, 10.318], [7.128, 10.279, 3.858], [4.55, 2.751, 9.51], [8.082, 0.779, 1.323], [3.143, 3.734, 0.922], [7.362, 7.288, 9.615], [9.375, 3.403, 8.494]], "La": [[1.569, 5.162, 9.034], [8.345, 1.012, 6.457], [0.159, 3.737, 5.335], [4.314, 8.321, 4.128], [0.019, 3.011, 1.141], [3.859, 4.762, 6.302], [5.974, 10.209, 9.534], [1.176, 8.062, 6.747], [7.395, 4.559, 3.055], [7.791, 8.122, 1.738], [2.613, 1.239, 3.82], [10.361, 10.85, 9.251], [0.919, 9.003, 1.986]], "O": [[10.108, 1.713, 5.278], [5.522, 7.418, 8.982], [6.126, 5.34, 7.514], [4.873, 0.46, 0.533], [1.637, 0.027, 7.926], [4.694, 3.206, 0.267], [9.297, 4.873, 1.265], [10.236, 4.757, 9.269], [0.577, 2.315, 3.304], [8.159, 0.608, 10.541], [7.041, 5.487, 5.204], [4.146, 8.954, 10.801], [0.391, 10.635, 3.719], [7.147, 8.675, 10.665], [3.08, 1.789, 9.356], [6.238, 0.343, 4.947], [10.936, 8.094, 4.526], [0.032, 6.009, 6.243], [2.124, 10.523, 0.463], [10.137, 7.497, 1.991], [8.556, 7.742, 5.762], [3.182, 7.429, 1.766], [8.417, 3.405, 10.01], [3.465, 10.156, 2.758], [7.87, 7.387, 7.961], [6.976, 5.606, 10.168], [1.773, 4.279, 0.049], [2.491, 3.731, 4.618], [0.524, 1.583, 10.435], [2.574, 2.108, 1.342], [9.509, 1.325, 2.077], [9.077, 6.914, 10.441], [4.284, 9.679, 7.856], [10.453, 9.369, 0.169], [5.416, 7.63, 6.188], [2.727, 9.435, 5.626], [3.068, 6.852, 7.695], [0.885, 5.137, 2.76], [1.368, 7.37, 10.431], [8.836, 10.556, 4.275], [10.435, 8.327, 8.515], [4.903, 2.111, 3.132], [5.577, 3.101, 5.939], [8.052, 10.135, 7.982], [4.191, 4.294, 8.783], [7.236, 10.509, 2.112], [1.602, 3.377, 7.395], [9.464, 5.548, 3.915], [9.855, 1.792, 8.129], [6.978, 2.241, 1.139], [10.214, 9.812, 6.525], [6.567, 8.652, 3.725], [7.521, 2.721, 4.265], [8.429, 3.624, 7.029], [4.118, 6.072, 10.724], [6.035, 1.895, 9.185], [3.199, 1.26, 6.351], [3.661, 4.769, 2.233], [3.117, 6.323, 4.591], [6.056, 6.354, 2.126]]}}, "structure_relaxed_by_dft": {"cubic_cell_side_angstrom": 10.978, "positions_angstrom": {"Al": [[7.005, 6.868, 6.438], [2.474, 5.123, 3.502], [2.137, 1.745, 7.771], [10.303, 9.704, 4.811], [10.337, 5.85, 2.4], [4.464, 6.184, 1.501], [9.879, 6.783, 5.119], [10.258, 1.082, 3.639], [5.963, 2.018, 4.552], [10.558, 7.874, 10.247], [2.161, 1.158, 10.821], [3.771, 10.178, 1.038], [8.785, 5.147, 10.481], [3.08, 10.562, 6.928], [4.505, 7.943, 7.659], [3.084, 7.576, 10.909], [5.362, 5.636, 9.258], [6.914, 4.208, 6.421], [8.969, 8.702, 7.384], [5.254, 1.904, 1.423], [7.329, 2.143, 10.319], [7.156, 10.285, 3.865], [4.549, 2.745, 9.515], [8.09, 0.78, 1.318], [3.142, 3.729, 0.921], [7.358, 7.289, 9.615], [9.373, 3.416, 8.505]], "La": [[1.57, 5.171, 9.038], [8.357, 1.022, 6.46], [0.153, 3.74, 5.337], [4.341, 8.329, 4.136], [0.016, 3.01, 1.133], [3.839, 4.726, 6.305], [5.965, 10.215, 9.532], [1.17, 8.07, 6.759], [7.395, 4.571, 3.063], [7.802, 8.131, 1.727], [2.605, 1.239, 3.828], [10.363, 10.856, 9.262], [0.915, 9.008, 1.991]], "O": [[10.143, 1.701, 5.288], [5.525, 7.429, 8.986], [6.098, 5.356, 7.51], [4.877, 0.458, 0.536], [1.63, 0.022, 7.942], [4.691, 3.193, 0.269], [9.305, 4.873, 1.272], [10.231, 4.775, 9.276], [0.565, 2.321, 3.3], [8.165, 0.612, 10.541], [7.056, 5.5, 5.215], [4.139, 8.962, 10.809], [0.408, 10.646, 3.722], [7.153, 8.685, 10.659], [3.077, 1.781, 9.366], [6.265, 0.344, 4.956], [10.95, 8.096, 4.525], [0.036, 6.014, 6.252], [2.125, 10.527, 0.48], [10.136, 7.491, 1.988], [8.571, 7.752, 5.767], [3.174, 7.432, 1.763], [8.423, 3.409, 10.024], [3.481, 10.163, 2.773], [7.876, 7.392, 7.964], [6.973, 5.6, 10.156], [1.782, 4.279, 0.036], [2.482, 3.728, 4.615], [0.527, 1.58, 10.434], [2.56, 2.109, 1.343], [9.524, 1.32, 2.066], [9.068, 6.918, 10.455], [4.272, 9.688, 7.873], [10.451, 9.374, 0.181], [5.432, 7.671, 6.2], [2.731, 9.428, 5.644], [3.064, 6.865, 7.71], [0.895, 5.141, 2.755], [1.354, 7.37, 10.436], [8.868, 10.57, 4.27], [10.428, 8.331, 8.534], [4.905, 2.106, 3.132], [5.595, 3.112, 5.913], [8.053, 10.149, 7.97], [4.187, 4.291, 8.793], [7.256, 10.512, 2.118], [1.605, 3.389, 7.394], [9.481, 5.544, 3.923], [9.86, 1.807, 8.135], [6.982, 2.236, 1.134], [10.229, 9.806, 6.534], [6.59, 8.657, 3.732], [7.546, 2.7, 4.226], [8.417, 3.624, 7.041], [4.114, 6.081, 10.72], [6.037, 1.895, 9.185], [3.179, 1.265, 6.356], [3.667, 4.766, 2.23], [3.15, 6.309, 4.593], [6.059, 6.361, 2.117]]}}, "run_times": ["melt and quench on the learned potential PET-MAD-S 1.6 (with VASP's single points, to correct its pressure), 6 runs (100 atoms): 5,394 to 8,168 s each on 4 vCPUs (AMD EPYC).", "r²SCAN+rVV10 relaxation in VASP, 6 runs (100 atoms): 460 to 786 s each on 16 vCPUs (AMD EPYC).", "r²SCAN response to a field in VASP, 4 runs (100 atoms): 2,182 to 2,895 s each on 16 vCPUs (AMD EPYC).", "r²SCAN+rVV10 force constants in VASP, 4 runs (100 atoms): 723 to 911 s each on 16 vCPUs (AMD EPYC).", "r²SCAN+rVV10 elastic constants in VASP, 5 runs (100 atoms): 941 to 4,863 s each on 16 vCPUs (AMD EPYC, Intel Xeon).", "HSE06 levels in VASP, 4 runs (100 atoms): 253 to 362 s each on 16 vCPUs (AMD EPYC).", "r²SCAN optical spectrum in VASP, 4 runs (100 atoms): 766 to 874 s each on 16 vCPUs (AMD EPYC, Intel Xeon).", "r²SCAN+rVV10 elastic constants in VASP, with no result: 1,528 s on 16 vCPUs (AMD EPYC)."]}